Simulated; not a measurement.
{"defect": "interstitial Zn", "place": "3.9 Å into the amorphous SiO₂ from interface 2, amorphous InGaZnO₄ over amorphous SiO₂", "stack": "amorphous SiO₂ on amorphous InGaZnO₄ (model 2)", "series": ["interstitial Zn in a stack of amorphous SiO₂ on amorphous InGaZnO₄ (model 2), by its depth at interface 1, amorphous InGaZnO₄ under amorphous SiO₂"], "model": "The clean cell has 245 atoms and is 11.0 × 11.0 Å in the plane. It repeats 14 Å of amorphous InGaZnO₄ and 13 Å of amorphous SiO₂, with no vacuum. The periodic stack has 14 Å of amorphous InGaZnO₄ and 13 Å of amorphous SiO₂, with two abrupt interfaces and no hydrogen. Both glasses were melted and quenched together, with walls to keep their cations from mixing, on the learned potential NEP89, and then annealed on the learned potential PET-MAD, while a restraint kept the layers from polarising along the normal. This one was chosen from 8 that r²SCAN relaxed, by their energies, gaps, built-in fields and odd coordinations. r²SCAN aged it by keeping whichever of 280 local disturbances lowered it, and relaxed its atoms and its period at a fixed area. It is one model of many possible local structures.", "method": "Plane-wave PAW DFT in our DFT code, with waves that fade out about a cutoff of 510 eV and end at 561, the one k-point (¼, ¼, ¼) and 0.01 eV of Gaussian smearing. The meta-GGA r²SCAN and the screened hybrid HSE06 each relaxed all the atoms, at a fixed lattice. The learned potential PET-MAD, which knows no charge, relaxed 74 starts near this site and proposed 18 forms. Rough neutral single points, and then the relaxed states' orbitals, suggested which charges could be stable with the Fermi level between about -1.0 and 4.2 eV on HSE06's scale below. No charge past ±4 was tried, nor past ±2 in a cell that differs from the clean one only by an O atom or an added H. r²SCAN relaxed the likeliest forms, and some that were built by rule, with the charge +2, +1, 0 or −1. In each charge that it held, it also relaxed any new form among the lowest two that another learned potential found from those forms and 32 or more distortions. That search had two rounds, whose starts and forms are counted together, repeats included. The second had more and other distortions, and handed up to twice as many forms to r²SCAN. In the end, in the model of the images, one Gaussian and its dipole were replaced, unless that gave a lower energy, by three Gaussian charges of either sign, at the defect's centre and 4 Å above and below it, which add up to its own and are fitted to the far atoms' potential. The forms were then ranked again. HSE06 relaxed the lowest of them and further starts, with the charge +2, +1 or 0. Each charge's lowest state was then solved again, in every functional, with a free spin and a search for lower electronic states. A charge counts only if it stays at the defect. Its periodic images are removed by this study's own solution of Komsa and Pasquarello's model, with a Gaussian charge and a fitted dipole between layers of calculated permittivity, lined up at the far atoms. As a check, HSE06 relaxed each state again in a cell of twice the area, without that search. A layer's band edges are calculated apart, in the same functional on a k-mesh, and lined up by the potential at its inner atoms. They are the bulk material's, and lack a thin layer's confinement, though a monolayer's are those of the lone sheet. A crystal's have r²SCAN's shift from spin–orbit coupling, which nothing else has, and a glass's lie in the tails of its bands. No energy has vibrations or temperature.", "known_errors": "Against 10 measured levels of dangling bonds at Si and SiC under SiO₂, HSE06 was 0.58 eV off on average (28% of the gap). That failed our check, as it did no better between like cases than predicting no change. On Si its +1/0 levels were on average 0.31 eV too low (28%), and its 0/−1 levels 0.13 eV too high (12%). On SiC those of a C adatom over a second-layer C, which may not be the measured centre, were 2.01 eV too high (62%). Against 46 measured levels of main-group defects in bulk crystals, placed in the middle of such stacks' channels, HSE06 gave a value for 43, and was 0.13 eV off on average (7% of the gap). That missed our marks, but beat predicting no change between like cases. Against 24 measured levels of transition metals placed likewise, HSE06 was 0.18 eV off on average (13% of the gap). That passed our check. Against 9 measured levels in insulators, which are less surely assigned, HSE06 gave a value for 7, and was 0.54 eV off on average (8% of the insulator's calculated gap), mostly too low. That missed our marks, but beat predicting no change between like cases. Against 36 measured valence offsets at insulators, HSE06 was 0.73 eV off on average (36% of their size), mostly too low. That missed our marks, but beat predicting no change between like cases. HSE06's isotropic hyperfine couplings were a median of 22% from 9 measured ones. That missed our marks, but beat predicting no change between like cases. This stack's HSE06 barrier for holes from amorphous InGaZnO₄ into amorphous SiO₂, as a mean over its interfaces, is 0.48 eV (30%) under one laboratory's measurement. A 4×4 k-mesh moved r²SCAN's formation energies of seven defects by up to 0.03 eV (about 1%) in a stack on Si that is 12 Å wide, and a Si vacancy's by 0.18 eV (about 5%) in one of 11 Å. The search for forms had one round unless the method says two, and it can miss a lower one, above all in a glass. After one round, a harder search put some charge over 0.1 eV lower in r²SCAN in 18 of 70 random defects, by 0.55 eV on average (19% of those formation energies) and up to 1.3. After two, a third round did so in 8 of 50 others, by 0.47 eV on average (23% of those formation energies) and up to 1.0. A state with fewer than two unpaired electrons had our DFT code's light search for lower electronic states, and its standard one lowered none of 180 such states. In 139 defects, VASP's r²SCAN levels on the same structures differed by 0.02 eV on average (0.8% of the first layer's HSE06 gap).", "notes": ["In r²SCAN the search found a lower electronic state for charge 0, whose energy is given without a relaxation of its own.", "In charge 0 the atoms ended in different forms in HSE06 and r²SCAN, so part of their difference is one of structure.", "The defect may have further levels in its own layer's wider gap, since a charge whose orbital lies in the bands of amorphous InGaZnO₄ can't be kept on it here.", "In charge +2 it lies 2.8 Å into the amorphous SiO₂ from interface 2, amorphous InGaZnO₄ over amorphous SiO₂.", "At a level outside the gap of amorphous InGaZnO₄, one of the two charges would in time give its carrier to those bands. It stays at the defect here, since this thin cell's gap is wider or its own atoms hold it."], "conventions": "Edges, levels and orbitals count from each functional's own valence edge of amorphous InGaZnO₄, where that layer comes nearest to the defect. A formation energy has the Fermi level there, and exchanges atoms with hcp Zn. A solid element has its r²SCAN structure, a dense k-mesh, and no spin unless it's Cr, Mn, Fe, Co or Ni. A hybrid's energy for a metal is a doubtful zero, as the program often warned there of an unstable state, and its search lowered Co and Ni by 0.1 to 0.3 eV an atom. Atoms keep their numbers in the clean stack. The near atoms' places count from the defect's centre, with z across the layers. Each is at its periodic image nearest that, so a bond may cross the cell's edge. An IAO charge is an atom's charge in our DFT code's intrinsic atomic orbitals. A distortion includes any shift of whole layers against each other, which so small a cell can exaggerate.", "band_edges_eV": {"HSE06": {"amorphous InGaZnO₄": {"valence": 0.0, "conduction": 2.62}, "amorphous SiO₂": {"valence": -0.94, "conduction": 6.53}}, "HISS": {"amorphous InGaZnO₄": {"valence": 0.0, "conduction": 3.55}, "amorphous SiO₂": {"valence": -1.1, "conduction": 7.45}}, "TASK": {"amorphous InGaZnO₄": {"valence": 0.0, "conduction": 2.47}, "amorphous SiO₂": {"valence": -1.16, "conduction": 7.33}}, "r²SCAN": {"amorphous InGaZnO₄": {"valence": 0.0, "conduction": 1.51}, "amorphous SiO₂": {"valence": -0.93, "conduction": 5.44}}}, "lowest held charges as the Fermi level rises through the gap of amorphous InGaZnO₄": {"HSE06": ["+2"], "HISS": ["+2"], "TASK": ["+2", "+1"], "r²SCAN": ["+2"]}, "charge_transition_levels": [{"charges": "+2/+1", "eV": {"HSE06": 3.72, "HISS": 4.46, "TASK": 2.43, "r²SCAN": 2.67}, "against amorphous InGaZnO₄": {"over the conduction edge": ["HSE06", "HISS", "r²SCAN"], "in the gap": ["TASK"]}, "in_HSE06": {"both_charges_can_be_the_lowest": false, "mass_weighted_distortion_angstrom_root_u": 17.7, "note": "The two charges differ in their bonds, so the distortion and any relaxation energy include that rebonding, which may have a barrier.", "from the edges of amorphous InGaZnO₄, eV": {"over_valence": 3.72, "under_conduction": -1.1}, "from the edges of amorphous SiO₂, eV": {"over_valence": 4.66, "under_conduction": 2.81}, "at the fixed atoms of charge +1": {"vertical_level_eV": 0.67, "relaxation_energy_eV": 3.05}, "eV in a cell of twice the area": 3.78}}, {"charges": "+2/0", "eV": {"HSE06": 3.56, "HISS": 4.26, "TASK": 2.79, "r²SCAN": 2.56}, "against amorphous InGaZnO₄": {"over the conduction edge": ["HSE06", "HISS", "TASK", "r²SCAN"]}, "in_HSE06": {"both_charges_can_be_the_lowest": true, "mass_weighted_distortion_angstrom_root_u": 24.6, "note": "The two charges differ in their bonds, so the distortion and any relaxation energy include that rebonding, which may have a barrier.", "from the edges of amorphous InGaZnO₄, eV": {"over_valence": 3.56, "under_conduction": -0.94}, "from the edges of amorphous SiO₂, eV": {"over_valence": 4.5, "under_conduction": 2.97}, "eV in a cell of twice the area": 3.6}}, {"charges": "+1/0", "eV": {"HSE06": 3.4, "HISS": 4.06, "TASK": 3.16, "r²SCAN": 2.45}, "against amorphous InGaZnO₄": {"over the conduction edge": ["HSE06", "HISS", "TASK", "r²SCAN"]}, "in_HSE06": {"both_charges_can_be_the_lowest": false, "mass_weighted_distortion_angstrom_root_u": 10.0, "note": "The two charges differ in their bonds, so the distortion and any relaxation energy include that rebonding, which may have a barrier.", "from the edges of amorphous InGaZnO₄, eV": {"over_valence": 3.4, "under_conduction": -0.78}, "from the edges of amorphous SiO₂, eV": {"over_valence": 4.34, "under_conduction": 3.13}, "at the fixed atoms of charge 0": {"vertical_level_eV": 1.87, "relaxation_energy_eV": 1.53}, "eV in a cell of twice the area": 3.42}}], "U = E(q+1) + E(q−1) − 2E(q), in eV, by q": {"+1": {"HSE06": -0.32, "HISS": -0.4, "TASK": 0.74, "r²SCAN": -0.22}}, "charge_states": [{"charge": "+2", "formation_energy_eV": {"HSE06": -5.48, "HISS": -6.77, "r²SCAN": -3.63}, "in_HSE06": {"net_spin_moment_mu_B": 0, "atoms": [{"atom": "Zn246", "bonds_angstrom": {"O64": 1.811, "O206": 1.874, "O83": 2.141}, "bond_angles_degrees": [86.2, 92.5, 161.3], "iao_charge": 1.52}, {"atom": "In40", "bonds_angstrom": {"O215": 2.038, "O82": 2.138, "O122": 2.167, "O181": 2.203, "O78": 2.349}, "iao_charge": 1.25, "iao_charge_in_the_clean_stack": 1.24}, {"atom": "O214", "bonds_angstrom": {"Ga1": 1.85, "Zn57": 1.919, "Zn52": 1.965}, "bond_angles_degrees": [103.8, 108.2, 118.7], "iao_charge": -1.06, "iao_charge_in_the_clean_stack": -1.04}, {"atom": "Zn41", "bonds_angstrom": {"O219": 1.847, "O189": 1.881, "O228": 2.084, "O139": 2.11}, "bond_angles_degrees": [87.1, 91.4, 95.8, 111.1, 121.4, 137.8], "iao_charge": 1.5, "iao_charge_in_the_clean_stack": 1.5}, {"atom": "O61", "bonds_angstrom": {"Si148": 1.612, "Si142": 1.614}, "bond_angles_degrees": [162.8], "iao_charge": -0.91, "iao_charge_in_the_clean_stack": -0.96}, {"atom": "Zn45", "bonds_angstrom": {"O228": 1.941, "O63": 1.96, "O72": 2.008, "O187": 2.027}, "bond_angles_degrees": [84.7, 98.2, 106.5, 112.8, 128.0, 130.1], "iao_charge": 1.51, "iao_charge_in_the_clean_stack": 1.5}, {"atom": "O189", "bonds_angstrom": {"Si142": 1.665, "Zn41": 1.881, "Ga9": 1.884}, "bond_angles_degrees": [101.5, 122.0, 130.9], "iao_charge": -0.98, "iao_charge_in_the_clean_stack": -1.18}, {"atom": "Zn46", "bonds_angstrom": {"O188": 1.998, "O208": 2.009, "O88": 2.015, "O85": 2.016, "O187": 2.184}, "iao_charge": 1.52, "iao_charge_in_the_clean_stack": 1.53}], "new_bonds_angstrom": {"Zn41–O228": 2.08, "Zn46–O88": 2.02, "Zn53–O139": 2.28, "O64–Zn246": 1.81, "O83–Zn246": 2.14, "Si142–O189": 1.67, "O206–Zn246": 1.87}, "broken_bonds_angstrom": {"In40–O214": 2.66, "Zn41–O61": 3.29, "Zn45–O189": 3.63, "Zn46–O228": 3.29, "Zn54–O189": 2.94, "Zn57–O88": 2.76, "Zn59–O109": 2.51, "O64–Si142": 2.9}, "largest_move_of_a_host_atom_angstrom": {"within 5 Å": 1.1, "beyond": 0.85}, "included_correction_for_periodic_images_eV": 0.41, "near_atoms_angstrom": {"Zn246": [-0.67, 2.05, 1.14], "O206": [-1.86, 0.82, 1.91], "O112": [-0.23, -2.48, 1.53], "O226": [1.97, 2.04, -0.88], "O108": [2.07, -1.1, 2.02], "O91": [-0.25, 2.14, -2.24], "O130": [-0.03, -0.79, -3.02], "O229": [-2.41, 1.7, -1.03], "O67": [2.7, 1.45, 1.48], "Si146": [0.9, -2.09, 2.6], "Si169": [1.35, 2.25, -2.33], "O196": [-3.36, -0.96, 0.52], "O213": [-2.48, -0.87, -2.43], "O64": [0.06, 3.61, 0.57], "Si175": [-3.36, 0.31, 1.49], "Si167": [-2.91, 0.68, -2.29], "Si166": [2.88, 0.22, 2.49], "O83": [0.16, 2.26, 3.1], "Si152": [-1.33, -1.72, -3.2], "Si142": [0.06, 3.87, 3.46], "Ga9": [1.56, 2.07, 4.91], "O61": [1.16, 4.89, 2.88], "Si148": [2.26, -4.93, 2.76], "O189": [0.63, 3.7, 5.02], "O139": [-0.33, -4.09, 5.98], "Zn41": [0.87, 5.19, 6.15], "O188": [-3.28, 2.42, 7.48], "O187": [-0.32, 1.66, 8.55], "O228": [-0.54, 4.46, 7.49], "O219": [2.27, -4.98, 7.03], "Zn45": [0.65, 3.44, 8.64], "O72": [2.65, 3.24, 8.58], "Zn46": [-2.31, 2.28, 9.21], "O88": [-3.63, 0.91, 9.87], "O85": [-3.46, 3.88, 9.62], "O208": [-1.14, 2.6, 10.82], "O63": [0.99, 4.55, 10.22], "O78": [4.08, -0.46, -10.92], "O181": [-3.58, 1.35, -11.29], "Ga1": [-3.13, 0.42, 11.54], "O122": [-4.38, -1.27, -11.59], "Zn57": [-4.27, 3.15, 11.36], "O82": [4.83, 2.3, -11.48], "Zn52": [-2.44, 2.18, -12.74], "O214": [-3.79, 1.78, 12.61], "In40": [-5.33, 0.53, -12.33], "O215": [4.21, 0.43, 12.96]}}, "change of HSE06's formation energy in a cell of twice the area, eV": -0.07, "higher_forms_without_the_electronic_search": {"r²SCAN": [{"eV_higher": 0.76, "net_spin_moment_mu_B": 0, "new_bonds_angstrom": {"O64–Zn246": 1.97, "O206–Zn246": 1.89, "O229–Zn246": 2.05}, "broken_bonds_angstrom": {"Zn41–O61": 2.92, "Zn45–O189": 3.11}}, {"eV_higher": 1.58, "net_spin_moment_mu_B": 0, "new_bonds_angstrom": {"Zn47–O70": 2.27, "O112–Zn246": 2.22, "O206–Zn246": 1.94, "O213–Zn246": 2.18, "O216–Zn246": 2.07}}, {"eV_higher": 1.93, "net_spin_moment_mu_B": 0, "new_bonds_angstrom": {"O112–Zn246": 2.11, "O196–Zn246": 2.05, "O213–Zn246": 2.1, "O216–Zn246": 2.11, "O220–Zn246": 2.25}}, {"eV_higher": 2.11, "net_spin_moment_mu_B": 0, "new_bonds_angstrom": {"O112–Zn246": 2.08, "O123–Zn246": 2.19, "O199–Zn246": 2.01, "O235–Zn246": 2.01}}, {"eV_higher": 2.87, "net_spin_moment_mu_B": 0, "new_bonds_angstrom": {"O112–Zn246": 1.94, "O130–Zn246": 2.26, "O220–Zn246": 2.2, "O235–Zn246": 2.08}}]}}, {"charge": "+1", "formation_energy_eV": {"HSE06": -1.75, "HISS": -2.31, "r²SCAN": -0.96}, "in_HSE06": {"net_spin_moment_mu_B": 1, "atoms": [{"atom": "Zn246", "bonds_angstrom": {"O206": 1.993}, "iao_charge": 0.92}], "new_bonds_angstrom": {"O206–Zn246": 1.99}, "largest_move_of_a_host_atom_angstrom": {"within 5 Å": 0.11, "beyond": 0.08}, "hirshfeld_spins": {"Zn246": 0.68}, "hyperfine_couplings_MHz": [{"atom": "Zn246", "isotope": "Zn-67", "isotropic": 1699.8, "principal_values": [1692.5, 1694.8, 1712.0]}, {"atom": "O206", "isotope": "O-17", "isotropic": -111.5, "principal_values": [-133.1, -100.9, -100.5]}, {"atom": "O229", "isotope": "O-17", "isotropic": -47.6, "principal_values": [-55.7, -43.6, -43.4]}, {"atom": "O91", "isotope": "O-17", "isotropic": -18.9, "principal_values": [-22.9, -16.9, -16.8]}], "localised_orbitals": [{"eV": 1.75, "spin": "up", "filling": 1.0, "share_on_the_near_atoms": 0.94, "largest_shares": {"Zn246": 0.67}}, {"eV": 3.82, "spin": "down", "filling": 0.0, "share_on_the_near_atoms": 0.49, "largest_shares": {"Zn246": 0.31}}, {"eV": 4.0, "spin": "down", "filling": 0.0, "share_on_the_near_atoms": 0.37, "largest_shares": {"Zn246": 0.25}}], "included_correction_for_periodic_images_eV": 0.18, "near_atoms_angstrom": {"Zn246": [-0.6, 0.94, 0.46], "O112": [-0.27, -2.36, 1.5], "O206": [-1.91, 0.76, 1.95], "O229": [-2.34, 1.62, -0.98], "O108": [2.03, -1.05, 2.0], "O226": [2.0, 2.13, -0.84], "O91": [-0.21, 2.17, -2.18], "O130": [-0.06, -0.84, -3.01], "Si146": [0.86, -2.01, 2.6], "O67": [2.71, 1.48, 1.51], "Si169": [1.39, 2.25, -2.31], "O213": [-2.48, -0.94, -2.36], "O196": [-3.44, -0.97, 0.54], "Si167": [-2.89, 0.62, -2.25], "Si175": [-3.42, 0.28, 1.55], "Si166": [2.82, 0.26, 2.56], "Si152": [-1.33, -1.83, -3.1]}}, "change of HSE06's formation energy in a cell of twice the area, eV": -0.02}, {"charge": "0", "formation_energy_eV": {"HSE06": 1.65, "HISS": 1.74, "r²SCAN": 1.49}, "in_HSE06": {"net_spin_moment_mu_B": 0, "atoms": [{"atom": "Zn246", "bonds_angstrom": {}, "iao_charge": 0.17}], "largest_move_of_a_host_atom_angstrom": {"within 5 Å": 0.15, "beyond": 0.14}, "localised_orbitals": [{"eV": 2.96, "spin": "both", "filling": 1.0, "share_on_the_near_atoms": 0.94, "largest_shares": {"Zn246": 0.72}}], "included_correction_for_periodic_images_eV": 0.0, "near_atoms_angstrom": {"Zn246": [0.0, 0.0, 0.0], "O206": [-1.89, 0.76, 2.04], "O112": [-0.22, -2.44, 1.55], "O229": [-2.38, 1.63, -1.02], "O91": [-0.22, 2.23, -2.18], "O108": [2.08, -1.1, 2.08], "O226": [2.05, 2.23, -0.85], "O130": [-0.08, -0.84, -3.1], "O67": [2.69, 1.46, 1.51], "Si146": [0.9, -2.05, 2.66], "Si169": [1.38, 2.28, -2.29], "O196": [-3.42, -0.97, 0.55], "O213": [-2.51, -0.93, -2.42], "Si175": [-3.34, 0.28, 1.58], "Si167": [-2.9, 0.64, -2.25], "Si166": [2.82, 0.26, 2.57], "Si152": [-1.35, -1.82, -3.12]}}, "change of HSE06's formation energy in a cell of twice the area, eV": 0.0, "higher_forms_without_the_electronic_search": {"r²SCAN": [{"eV_higher": 0.06, "net_spin_moment_mu_B": 0, "new_bonds_angstrom": {"O206–Zn246": 2.14}}]}}], "charges_tried_and_not_held": {"r²SCAN": {"−1": "an electron lay in the stack's own empty states, wholly or in part"}}, "agreement_of_the_functionals": {"formation_energies_of_one_sign": "3 of 3"}, "run_times": ["r²SCAN relaxation in our DFT code, 28 runs (245 to 246 atoms): 64 to 1,554 s each on 16 vCPUs (AMD EPYC, AMD EPYC 9755, Intel Xeon, Intel Xeon 6975P-C).", "search of the defect's forms with the learned potential PET-MAD, 2 runs (246 atoms): 336 to 639 s each on 16 vCPUs (AMD EPYC, Intel Xeon).", "r²SCAN single point with a search for lower states in our DFT code, 8 runs (245 to 246 atoms): 119 to 1,489 s each on 16 vCPUs (AMD EPYC, Intel Xeon).", "r²SCAN rough single points on the proposed forms in our DFT code, 6 runs (246 atoms): 26 to 163 s each on 16 vCPUs (AMD EPYC, Intel Xeon).", "relaxations with a learned potential, and not DFT, 6 runs (246 atoms): 5 to 24 s each on one shared H100.", "HSE06 relaxation in our DFT code, 3 runs (245 to 246 atoms): 499 to 2,140 s each on 16 vCPUs (AMD EPYC, Intel Xeon).", "HSE06 single point with a search for lower states in our DFT code (245 atoms): 36 s on one H200.", "HSE06 relaxation in our DFT code (246 atoms): 390 s on 32 vCPUs (Intel Xeon).", "HSE06 single point with a search for lower states in our DFT code, 5 runs (246 atoms): 38 to 51 s each on one H100.", "HISS single point with a search for lower states in our DFT code, 3 runs (246 atoms): 51 to 64 s each on one H100.", "HISS single point with a search for lower states in our DFT code (245 atoms): 61 s on one H200.", "TASK single point with a search for lower states in our DFT code, 3 runs (246 atoms): 13 to 16 s each on one H100.", "TASK single point with a search for lower states in our DFT code (245 atoms): 170 s on 16 vCPUs (AMD EPYC).", "r²SCAN relaxation in our DFT code (245 atoms): 25 s on one H100.", "HSE06 relaxation in our DFT code (490 atoms): 28 s on one H200.", "HSE06 relaxation in our DFT code, 3 runs (491 atoms): 46 to 85 s each on one H100."]}